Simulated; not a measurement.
{"formula": "Ba2NdPaO6", "space_group": "Fm-3m", "property": "refractive index and optical absorption", "method": {"name": "r²SCAN by independent particles, moved to HSE06's gap, without excitons, local fields, phonons or spin–orbit coupling", "program": "our DFT code", "known_error": "We have no test with 4f electrons held in the core, and in our tests on 54 other crystals with direct gaps over 1.2 eV, it missed the refractive index measured below the gap by 3% on average."}, "notes": ["The onsets share the error of HSE06's gap. In our three tests on gaps that end in an empty f level, HSE06 without spin–orbit coupling lay 0 to 1.1 eV above the measured optical gap.", "The remaining notes are on the crystal's structure and ground state.", "Few compounds of Pa have been made, so a missing competing phase is likelier than usual.", "Nd is calculated as trivalent, with its 4f electrons held in the core, so their moment and levels are left out. Its PAW file is pslibrary's, regenerated with an added f projector that was set by agreement with VASP.", "Where empty 5f levels set the gap, that in r²SCAN can be far narrower than a hybrid functional's, and we haven't tested it against measurement.", "With spin–orbit coupling a gap in r²SCAN is usually too narrow, so it needn't be nearer the real one than the gap without.", "The ground state's values with spin–orbit coupling are our DFT code's without it, plus the changes that VASP finds in r²SCAN, since our DFT code can't add it with our PAW files that hold 4f electrons in the core."], "caution": "Some of these results are doubtful; see the notes after them.", "structure": {"cell": {"a": 8.978}, "sites": [["Ba", "8c", 0.25, 0.25, 0.25], ["Nd", "4a", 0, 0, 0], ["Pa", "4b", 0.5, 0.5, 0.5], ["O", "24e", 0.2588, 0, 0]], "relaxed_in": "r²SCAN", "starting_structure": "a calculated one from the Materials Project"}, "values": {"refractive_index_at_long_wavelengths": 1.93, "electronic_permittivity": 3.72, "refractive_index_at_589_nm": 1.96, "abbe_number": 41, "onset_of_direct_absorption_at_1_per_μm_eV": 5.94, "onset_above_band_gap_eV": 0.7, "onset_of_direct_absorption_at_10_per_μm_eV": 6.44, "direct_absorption_at_589_nm_per_μm": 0, "efficiency_of_an_ideal_solar_cell_0.5_μm_thick_by_direct_absorption_percent": 0.0}, "ground_state": {"method": "r²SCAN", "program": "our DFT code", "energy_above_hull_meV_per_atom": 28, "magnetic_order_without_4f_moments": "none"}, "notes_on_the_results": {"notes": ["Every transition is moved up by 1.46 eV, which makes the least direct gap 5.36 eV, as in HSE06. The band gap in HSE06 is 5.24 eV, and without phonons nothing is absorbed between the two.", "The transition across r²SCAN's least direct gap, at X, is forbidden or nearly so: its Kane energy 2|p|²/m is under 0.01 eV. The first transition at that point whose mean Kane energy is 1 eV or more lies 2.45 eV higher.", "Direct absorption that is under 1 per μm, but can still matter in a thick piece, begins at the least direct gap of 5.36 eV.", "Up to 12 eV, the mean ε₂, smoothed by 0.1 eV, has a peak of 8.1 at 8.4 eV.", "If p, d or f levels of Pa form a band edge, spin–orbit coupling mixes them, which can brighten a weak or forbidden transition, though not one that parity forbids. The 4f electrons of Nd are held in the core, so every transition from or to them is missing, and the real crystal can absorb light below these onsets. r²SCAN misplaces the f levels of Pa, so the transitions from or to them are unreliable.", "Spin–orbit coupling, which is left out, narrows the least direct gap by an estimated 0.40 eV, and may move the onsets by as much.", "The remaining notes are on the crystal's structure and ground state.", "The ground state's band edges weren't searched for again with spin–orbit coupling, so its gap with that may be too wide."]}, "run_times": {"this_property": ["Our DFT code, HSE06 single point with band energies, 2 runs (10 atoms, 3×3×3 k-mesh): 26 s (bands at 1 k-point) and 31 s (bands at 3 k-points) on 16 vCPUs (Intel Xeon).", "Our DFT code, r²SCAN single point with independent-particle optics (10 atoms, 5×5×5 k-mesh, 104 bands, k·p interpolation between the k-points): 33 s on 4 vCPUs (Intel Xeon).", "Our DFT code, r²SCAN single point with independent-particle optics (10 atoms, 5×5×5 k-mesh, 1 k-point for the optics, 47 empty bands): 10 s on 4 vCPUs (Intel Xeon).", "Together these used 18 vCPU-minutes."]}}